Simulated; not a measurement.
{"formula": "CrU2S6", "space_group": "P2_1/c", "property": "magnetic ground state among collinear orders", "method": {"name": "r²SCAN", "program": "dft", "known_error": "On compounds of Ce, Yb and the actinides in our tests, it told rightly whether a magnet has a net moment or is an antiferromagnet in 29 of 41, and gave moments to 30 of 43 that have no magnetic order. Its competing phases and elements may have used any of our builds. Put on one zero, their energies agreed within 0.13 meV per atom in nine of ten, but about one magnetic run in fifty ended in another state."}, "notes": ["The moments are spins alone, and a site's is that within a sphere whose radius is about 0.4 of its atom's shortest bond.", "A label such as S1 counts that element's sites, in the structure's order.", "The values with spin–orbit coupling rest on a further run, with no atom moved and the spins started along c. All the others leave it out. A small change in an actinide's spin doesn't show that the coupling matters little.", "The polarisation is averaged over about 0.1 eV.", "Moments that are too large can reverse the polarisation's sign, as they do in iron.", "A partly filled 5f shell has several states in r²SCAN, and a calculation can end in one that is up to 0.1 eV per atom above the lowest, with another gap and another ranking of the magnetic orders.", "The moments on uranium are the spins alone, without the orbital moment, which opposes the spin and is usually as large or larger. The real moments on uranium, and their order, may be quite different, or they may vanish.", "In our tests r²SCAN made most magnetic metals' net moments too large, a few by over half. A weak moment can be several times too large, and even a large one may not be real.", "Without a U, r²SCAN can turn an insulating sulfide or selenide with moments into a metal, as r²SCAN did GaV₄S₈ in our tests, though most such metals had no gap in HSE06 either."], "caution": "Some of these results are doubtful; see the notes after them.", "structure": {"cell": {"a": 6.044, "b": 6.954, "c": 10.527, "beta": 124.05}, "sites": [["Cr", "2a", 0, 0, 0], ["U", "4e", 0.3034, 0.1195, 0.7525], ["S", "4e", 0.1136, 0.0388, 0.2525], ["S", "4e", 0.2167, 0.6913, 0.0622], ["S", "4e", 0.386, 0.1718, 0.0572]], "relaxed_in": "r²SCAN", "starting_structure": "a calculated one from the Alexandria database"}, "values": {"magnetic_order": "ferromagnetic", "kind_of_order_is_decided_in_this_method": true, "net_moment_μB_per_formula_unit": 6.0, "magnetisation_T": 0.38, "site_moments_μB": {"Cr": 2.56, "U": 1.69, "S1": -0.12, "S2": -0.1, "S3": -0.09}, "spin_polarisation_at_fermi_level_percent": 99, "with_spin_orbit": {"sizes_of_spin_moments_μB": {"Cr": 2.57, "U": 1.53}, "net_spin_moment_μB_per_formula_unit": 5.77}, "without_it_on_the_same_k_points": {"sizes_of_spin_moments_μB": {"Cr": 2.56, "U": 1.69}, "net_spin_moment_μB_per_formula_unit": 6.01}, "list_of_orders": [{"order": "parallel spins", "energy_meV_per_magnetic_atom": 0}, {"order": "spins opposed in none of the Cr–U pairs at 3.46 Å, none at 3.59 Å, all at 4.02 Å, none at 4.85 Å, all of the U–U pairs at 5.03 Å and all at 5.57 Å", "energy_meV_per_magnetic_atom": 23}, {"order": "spins opposed in none of the Cr–U pairs at 3.46 Å, half at 3.59 Å, half at 4.02 Å, none at 4.85 Å, half of the U–U pairs at 5.03 Å and half at 5.57 Å", "energy_meV_per_magnetic_atom": 24}, {"order": "spins opposed in none of the Cr–U pairs at 3.46 Å, all at 3.59 Å, all at 4.02 Å, none at 4.85 Å, all of the U–U pairs at 5.03 Å and all at 5.57 Å", "energy_meV_per_magnetic_atom": 49}, {"order": "Cr opposed to U (spins opposed in all of the Cr–U pairs at 3.46 Å, all at 3.59 Å, all at 4.02 Å, all at 4.85 Å, none of the U–U pairs at 5.03 Å and none at 5.57 Å)", "energy_meV_per_magnetic_atom": 55}]}, "ground_state": {"method": "r²SCAN", "program": "dft", "energy_above_hull_meV_per_atom": 37}, "notes_on_the_results": {"notes": ["By their coarse meshes of k-points, the list's energies can be several meV off.", "The pairs that S bridges at over 140° are U–S–U at 5.57 Å (150°) and 5.65 Å (151°).", "This is the lowest state found from 11 collinear starts. The list's distances and energies, per Cr or U atom, are from rougher runs with fewer k-points, on the structure relaxed from parallel spins. With the two compared states relaxed and with the full k-points, the best other state lies 19.8 meV per Cr or U atom higher. The list leaves out further states, from +26 up.", "The minority spin has a gap of 0.91 eV, with the Fermi level within 0.05 eV of its lower edge. r²SCAN puts the filled 5f levels of uranium too high and the empty ones too low, which can close a gap, and then makes its magnetic order and spin polarisation unreliable."]}}